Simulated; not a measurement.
{"formula": "LuYCr2O8", "space_group": "F222", "property": "refractive index and optical absorption", "method": {"name": "r²SCAN+U by independent particles, moved to HSE06's gap, without excitons, local fields, phonons or spin–orbit coupling", "program": "dft", "known_error": "We have no test on magnets, and in our tests on 54 other crystals with direct gaps over 1.2 eV, it missed the refractive index measured below the gap by 3% on average."}, "notes": ["r²SCAN puts lutetium's filled 4f level too high, so it may form the valence top here or mix into it, where a real crystal's doesn't.", "HSE06 can hold up moments and open a false gap in a compound that is really a metal, as many with one d electron or a mixed valence are.", "The onsets share the error of HSE06's gap. In our tests on 44 magnetic insulators of 3d metals, HSE06 missed the measured gap, mostly an edge of absorption, by 0.7 eV on average, and was usually too wide.", "Coordinates of k are in the reciprocal axes of the conventional cell.", "The remaining notes are on the crystal's structure and ground state.", "r²SCAN+U can choose the wrong magnetic order, or give one to a crystal that really has none.", "With a U, an order of the d orbitals can distort a crystal far more than it really does."], "caution": "Some of these results are doubtful; see the notes after them.", "structure": {"cell": {"a": 6.208, "b": 9.961, "c": 10.003}, "sites": [["Lu", "4a", 0, 0, 0], ["Y", "4d", 0.25, 0.25, 0.75], ["Cr", "4b", 0, 0, 0.5], ["Cr", "4c", 0.25, 0.25, 0.25], ["O", "16k", 0.077, 0.1592, 0.155], ["O", "16k", 0.1765, 0.0939, 0.5887]], "relaxed_in": "r²SCAN+U (U = 1 eV on Cr)", "starting_structure": "a calculated one from the Materials Project"}, "values": {"refractive_index_at_long_wavelengths": 2.19, "electronic_permittivity": 4.78, "refractive_index_at_589_nm": 2.59, "refractive_index_at_589_nm_by_polarisation": {"along a": 2.65, "along b": 2.58, "along c": 2.56}, "birefringence_at_long_wavelengths": 0.162, "birefringence_at_589_nm": 0.088, "abbe_number": null, "onset_of_direct_absorption_at_1_per_μm_eV": 2.31, "onset_above_band_gap_eV": 0.4, "onset_of_direct_absorption_at_10_per_μm_eV": 2.32, "direct_absorption_at_589_nm_per_μm": 0, "efficiency_of_an_ideal_solar_cell_0.5_μm_thick_by_direct_absorption_percent": 9.4}, "ground_state": {"method": "r²SCAN+U", "program": "dft", "energy_above_hull_meV_per_atom": 6, "magnetic_order": "ferromagnetic", "kind_of_order_is_decided_in_this_method": false}, "notes_on_the_results": {"notes": ["Every transition is moved up by 1.70 eV, which makes the least direct gap 2.31 eV, as in HSE06. The band gap in HSE06 is 1.91 eV, and without phonons nothing is absorbed between the two.", "The transition across r²SCAN+U's least direct gap, at a point near k = (0.23, 0.69, 0), is weak: its Kane energy 2|p|²/m is 0.03 eV, as a mean over polarisations (0.00 along a, 0.10 along b and 0.00 along c). No transition at that point up to 3.0 eV higher has a mean Kane energy of 1 eV. But absorption is strong just above that gap, so the transition across the least direct gap doesn't describe the edge.", "Up to 9 eV, the mean ε₂, smoothed by 0.1 eV, has 5 peaks, of which the lowest in energy and the most prominent are 6.6 at 2.4 eV, 3.0 at 4.7 eV, 3.0 at 5.6 eV and 5.5 at 7.9 eV.", "The mean index doesn't rise from 656 nm to 486, where it is 2.41 and 1.23, so it has no Abbe number.", "Sunlight (AM1.5G) offers 16.6 mA/cm² above the band gap of 1.91 eV, of which a film 500 nm thick on a mirror, with no reflection at its front, absorbs 6.4 by direct transitions. With only the radiative loss of a perfect absorber with that gap, a film's efficiency would be 9.4%. With so indirect a gap a real film also absorbs with a phonon's help, as silicon does, and could be far more efficient. That is as uncertain as the absorption near the edge.", "The shift exceeds the gap that it corrects, so the strength of the absorption near the edge is uncertain. Where that absorption is strong, the index is uncertain too, even at long wavelengths. In a magnet one shift for all transitions is crude, and those within an ion's own shell, which colour many such crystals, are missing.", "The remaining notes are on the crystal's structure and ground state.", "The crystal's structure is within 0.1 Å of space group I-4m2.", "The crystal's relaxation began in space group I-4m2 with 12 atoms in the primitive cell, and didn't keep that symmetry.", "In our tests on oxides of tetravalent or pentavalent Cr, so narrow a gap in r²SCAN with a U was typically a quarter of HSE06's. So it may be several times too narrow, though the only one that we could set against measurement was too wide."]}, "run_times": {"this_property": ["HSE06 single point with band energies (12 atoms, 45 k-points, bands at 12 k-points, spin-polarised): 36 s on 16 vCPUs (AMD EPYC).", "r²SCAN+U single point with independent-particle optics (12 atoms, 256 k-points, 112 bands, k·p interpolation between the k-points, spin-polarised): 92 s on 16 vCPUs (Intel Xeon).", "r²SCAN+U single point with independent-particle optics (12 atoms, 256 k-points, 1 k-point for the optics, 36 empty bands, spin-polarised): 62 s on 16 vCPUs (Intel Xeon).", "Together these used 51 vCPU-minutes."]}}